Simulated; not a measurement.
{"formula": "TeSe2", "space_group": "C2", "property": "refractive index and optical absorption", "method": {"name": "r²SCAN+rVV10 by independent particles, moved to HSE06's gap, without excitons, local fields, phonons or spin–orbit coupling", "program": "dft", "known_error": "In our tests on 54 crystals with direct gaps over 1.2 eV, it missed the refractive index measured below the gap by 3% on average, while Abbe numbers were about a quarter too high, and absorption near the edge was often only half the measured."}, "notes": ["Local fields would lower the index and the absorption most for light polarised perpendicular to its chains. If p, d or f levels of Te form a band edge, spin–orbit coupling mixes them, which can shrink the spread between polarisations.", "The onsets share the error of HSE06's gap. In our tests on 150 semiconductors to which it gave 1 to 4 eV, HSE06 missed the measured gap by 0.3 eV on average, and was up to about 1 eV too narrow in ionic ones.", "Coordinates of k are in the reciprocal axes of the conventional cell.", "The remaining notes are on the crystal's structure and ground state.", "Without spin–orbit coupling, a narrow gap in r²SCAN+rVV10 of a compound of Sb, Te, Hg or Tl can be too wide as well as too narrow."], "caution": "Some of these results are doubtful; see the notes after them.", "values": {"refractive_index_at_long_wavelengths": 3.85, "electronic_permittivity": 14.8, "refractive_index_at_589_nm": 4.55, "refractive_index_at_589_nm_by_polarisation": {"along b": 4.1, "at 18° from a": 4.16, "at 19° from c": 5.29}, "birefringence_at_long_wavelengths": 0.815, "birefringence_at_589_nm": 1.192, "abbe_number": null, "onset_of_direct_absorption_at_1_per_μm_eV": 1.26, "onset_above_band_gap_eV": 0.09, "onset_of_direct_absorption_at_10_per_μm_eV": 1.71, "direct_absorption_at_589_nm_per_μm": 28, "efficiency_of_an_ideal_solar_cell_0.5_μm_thick_by_direct_absorption_percent": 29.5}, "structure": {"cell": {"a": 7.601, "b": 4.257, "c": 5.345, "beta": 91.11}, "sites": [["Te", "2a", 0, 0, 0], ["Se", "4c", 0.1157, 0.6172, 0.6599]], "relaxed_in": "r²SCAN+rVV10", "starting_structure": "a calculated one from the Alexandria database"}, "ground_state": {"method": "r²SCAN+rVV10", "program": "dft", "energy_above_hull_meV_per_atom": 0, "magnetic_order": "none"}, "notes_on_the_results": {"notes": ["Every transition is moved up by 0.41 eV, which makes the least direct gap 1.25 eV, as in HSE06. The band gap in HSE06 is 1.17 eV, and without phonons nothing is absorbed between the two.", "The transition across r²SCAN+rVV10's least direct gap, at a point near k = (1, 0.31, −0.49), is allowed: its Kane energy 2|p|²/m is 2.14 eV, as a mean over polarisations. Another strong transition lies only 0.11 eV higher, and isn't counted.", "Some polarisation reaches 1 per μm at 1.25 eV, and at 1.49 eV all of them do, a spread of 0.24 eV. The first polarisation lies at 17° from a and the last at 20° from c, 86° apart.", "Up to 8 eV, the mean ε₂, smoothed, has a peak of 27 at 3.0 eV.", "Light of 589 nm lies above the direct gap, so the index there is the real part of a complex one, which we haven't tested and which can change fast with the wavelength. The mean index doesn't rise from 656 nm to 486, where it is 4.95 and 4.62, so it has no Abbe number.", "Sunlight (AM1.5G) offers 41.5 mA/cm² above the band gap of 1.17 eV, of which a film 500 nm thick on a mirror, with no reflection at its front, absorbs 36.8 by direct transitions. With only the radiative loss of a perfect absorber with that gap, a film's efficiency would be 29.5%.", "Spin–orbit coupling, which is left out, narrows the least direct gap by 0.15 eV, and may move the onsets by as much.", "The remaining notes are on the crystal's structure and ground state.", "The crystal's relaxation began in space group P1 with 6 atoms in the primitive cell, and ended within 0.03 Å of the higher symmetry of space group C2."]}, "run_times": {"this_property": ["HSE06 single point with band energies (3 atoms, 196 k-points, bands at 8 k-points): 22 s on 16 vCPUs (AMD EPYC).", "r²SCAN+rVV10 single point with independent-particle optics, 2 runs (3 atoms, 240 k-points): 17 s (1 k-point for the optics, 6 empty bands) and 6.1 min (17 empty bands) on 4 vCPUs (AMD EPYC).", "Together these used 31 vCPU-minutes."]}}